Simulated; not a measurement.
{"formula": "AuI", "space_group": "P4_2/ncm", "property": "orbital make-up of the electronic states", "method": {"name": "r²SCAN+rVV10, with Löwdin's projections of the states", "program": "our DFT code", "known_error": "In our tests on 61 crystals, our DFT code and VASP agreed within 0.05 eV on a centre and 1 point on a share nine times in ten, but another choice of orbitals often changes a share by 10 to 60% of itself, and typically moves a centre by 0.1 eV, or by 0.3 for an early metal's d and 0.7 for a metal's p."}, "notes": ["Our DFT code projects the states on free atoms' orbitals, made orthogonal by Löwdin's method, and our own script averages over energy, so counts and shares are approximate.", "A shell's centre is the mean energy of the middle 80% of its filled states, over all its element's atoms, and its marks are the means around their 10% and 90% points. Its count includes its share of the bonds, so a formally empty shell has one too.", "Energies are from the valence-band top, and states are counted down to −12 eV, or −17 for I 5p. A shell may have gaps between its marks, so its centre is a mean and needn't be a level. Weight in a distant band can pull a mark far out, and the centre too.", "The shares of the highest filled and the lowest empty state are means over any states that are degenerate with them. Those within 0.3 eV can differ, since a flatter band nearby can outweigh that state.", "These states are calculated without spin–orbit coupling, which would split Au 5d and I 5p.", "The remaining notes are on the crystal's structure and ground state.", "In our tests on compounds of Rh, Ir, Pd, Pt or Au with oxygen or a halogen, the gap in r²SCAN+rVV10 was typically 30 to 50% narrower than HSE06's, which may itself be too wide.", "With spin–orbit coupling a gap in r²SCAN+rVV10 is usually too narrow, so it needn't be nearer the real one than the gap without."], "caution": "Some of these results are doubtful; see the notes after them.", "structure": {"origin_choice": 2, "cell": {"a": 4.249, "c": 14.137}, "sites": [["Au", "4c", 0, 0, 0.5], ["I", "4e", 0.25, 0.25, 0.1528]], "relaxed_in": "r²SCAN+rVV10", "starting_structure": "a measured one from the Crystallography Open Database"}, "values": {"filled_shells": {"Au 5d": {"electrons_per_atom": 9.7, "centre_eV": -3.54, "lower_mark_eV": -5.1, "upper_mark_eV": -1.9}, "I 5p": {"electrons_per_atom": 5.2, "centre_eV": -3.01, "lower_mark_eV": -5.7, "upper_mark_eV": -1.1}}, "shares_within_0.3_eV_of_the_valence_band_top_percent": {"I 5p": 53, "Au 5d": 40, "the rest": 8}, "shares_within_0.3_eV_of_the_conduction_band_bottom_percent": {"I 5p": 33, "Au 5d": 7, "the rest": 60}, "shares_of_the_highest_filled_state_percent": {"I 5p": 58, "Au 5d": 37, "the rest": 4}, "shares_of_the_lowest_empty_state_percent": {"I 5p": 36, "Au 5d": 9, "the rest": 55}}, "ground_state": {"method": "r²SCAN+rVV10", "program": "our DFT code", "energy_above_hull_meV_per_atom": 4, "magnetic_order": "none"}, "notes_on_the_results": {"notes": ["The rest of the states lies in shells that aren't named, such as most elements' outer s, or in no orbital, as between the atoms. At the conduction-band bottom it is so large that the named shells are a poor description. Most metals' empty p shells aren't projected on, so their neighbours' counts and shares take in part of that weight."]}, "run_times": {"this_property": ["Our DFT code, r²SCAN+rVV10 single point with density of states (8 atoms, 108 k-points, 676-point k-mesh for the density of states): 12 s on 16 vCPUs (AMD EPYC)."]}}